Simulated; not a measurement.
{"formula": "SrAg7Zn5", "space_group": "Imm2", "property": "plasma frequency and Fermi velocity", "method": {"name": "r²SCAN", "program": "The DFT code and BoltzTraP2 26.3.1", "known_error": "In our tests on 28 metals, its plasma frequencies missed the measured ones by 13% in the median and were mostly too high, most of all in the magnets Fe and FeSn, at 1.7 and 2.6 times the measured."}, "notes": ["BoltzTraP2 interpolated the bands from 1219 irreducible k-points. The sums over the Fermi surface are at 300 K, without spin–orbit coupling. The plasma frequency is Drude's, unscreened. All electrons are taken to have one mean free path λ, which isn't calculated. Correlations that make electrons heavier are left out."], "structure": {"cell": {"a": 5.206, "b": 9.328, "c": 9.384}, "sites": [["Sr", "2a", 0, 0, 0], ["Ag", "2a", 0, 0, 0.3476], ["Ag", "2a", 0, 0, 0.6488], ["Ag", "2b", 0, 0.5, 0.2783], ["Ag", "4d", 0, 0.2832, 0.5057], ["Ag", "4d", 0, 0.3506, 0.0024], ["Zn", "2b", 0, 0.5, 0.7344], ["Zn", "8e", 0.2502, 0.2531, 0.754]], "relaxed_in": "r²SCAN", "starting_structure": "a calculated one from the Alexandria database"}, "values": {"plasma_frequency_eV": 5.83, "rms_fermi_velocity_1e5_m_per_s": 8.62, "resistivity_times_mean_free_path_1e-16_ohm_m2": 13.0, "lowest_plasma_frequency_eV": 5.64, "highest_plasma_frequency_eV": 6.09, "resistivity_times_mean_free_path_along_best_axis_1e-16_ohm_m2": 11.8, "resistivity_times_mean_free_path_along_worst_axis_1e-16_ohm_m2": 13.8}, "ground_state": {"method": "r²SCAN", "program": "dft", "energy_above_hull_meV_per_atom": 9, "magnetic_order": "none"}, "notes_on_the_results": {"notes": ["The plasma frequency is 6.09 eV along b, 5.76 along c and 5.64 along a, with a root mean square of 5.83. On their own k-mesh, these sums have 0.31 states per eV and atom at the Fermi level.", "The resistivity times λ is 11.8 × 10⁻¹⁶ Ω m² along b, 13.5 along c and 13.8 along a, with a harmonic mean of 13.0."]}, "run_times": {"this_property": ["r²SCAN single point with band energies, 8 runs (13 atoms, 180 k-points): from 14 s (bands at 59 k-points) to 70 s (bands at 609 k-points) on 16 vCPUs (AMD EPYC), summing to 6.2 min.", "BoltzTraP2, band interpolation and Boltzmann transport, 4 runs (13 atoms, 7 bands): from 8 s (59 irreducible k-points) to 16 s (1,219 irreducible k-points) on 4 vCPUs (AMD EPYC), summing to 45 s.", "Together these used 1.7 vCPU-hours."]}}